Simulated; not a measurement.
{"material": "TiSi₂ on AlN(10-10)", "family": "contacts to nitride semiconductors", "design": {"semiconductor": "AlN", "face": "(10-10)", "contact": "TiSi2"}, "name": "TiSi₂ on AlN(10-10)", "semiconductor": "AlN", "semiconductor_face": "(10-10)", "contact": "TiSi2", "contact_structure": "C54", "contact_space_group": "Fddd", "spin": "none, so any magnetic order is left out", "terminating_element": null, "segregated_element": null, "method": "Periodic cells of alternating semiconductor and contact, each with two interfaces and its own orientation of the contact, which takes the strain. The learned potential PET-MAD chose each cell's endings and arrangement. Our DFT code then relaxed all but the semiconductor's middle in r²SCAN (PAW, 480 eV). A barrier joins r²SCAN's Fermi level to the bulk's HSE06 band edges through the electrostatic potential in that middle, with spin–orbit coupling in the valence edge. It and the interface energy are means of the cell's two interfaces. The interface energy is against the bulk semiconductor and the strained contact, whose strain energy is the learned potential's, at the chemical potentials given, which are in the middle of any range that is left free, and against the pure element for any added atoms. That with no reservoir has each cell at the potentials that favour it least, of those that the two crystals allow. A relaxation has settled once its forces are under 0.12 eV/Å and the next step promises under 0.03 eV, or once they are under 0.35 eV/Å and two steps have gained under 0.03 eV.", "check_against_measurements": {"summary": "This method failed its comparison with measurements on such contacts. Against published electron barriers of 13 contacts on GaN and AlN, it was 1.16 eV off (root mean square), though studies of n-type and p-type layers differ by more than that among themselves. Within one study, the difference between two contacts was 1.00 eV off, which is worse than the 0.42 eV of predicting none. AlGaN₂, BN, most compounds and interface energies are unchecked. That comparison came before the search was made to favour stoichiometric faces, and a rerun of most of its cases was still worse than predicting none. The calculated gaps of GaN and AlN are 3.15 and 5.61 eV, against a measured 3.43 (Liu et al., MRS Proceedings) and 6.02 (Physical Review B 82, 075208, 2010). So these values are this method's, and aren't known to be a real contact's.", "properties": {}}, "notes": ["every interface is clean and at 0 K; the search lets the outer 3 to 4 Å of each crystal mix, which for a reactive metal can take up most or all of the contact, as that may be only 11 Å thick", "the search is short and can miss the lowest arrangement, and the barriers have no image lowering or band bending", "the k-mesh is shifted to leave out the zone's centre, so states at a band's very edge aren't sampled; a negative barrier means that the Fermi level lies in the band, and its size is rough", "VASP supplied the band edges' small steps from the k-mesh to the true extrema, and the spin–orbit shift", "in choosing the cells, any more or less N than a stoichiometric face has was priced at whichever end of the semiconductor's range of chemical potentials favours it least"], "electron_barrier_eV": 2.46, "hole_barrier_eV": 3.15, "hse06_band_gap_eV": 5.61, "interface_energy_J_per_m2": 1.89, "interface_energy_with_no_reservoir_J_per_m2": 2.2, "values_are": "means over the cells", "cells_without_a_result": 0, "barrier_standard_error_eV": 0.19, "barrier_standard_error_is": "from the 0.27 eV by which such a contact's cells usually scatter", "chemical_potentials_against_the_elements_eV": {"Al": -1.63, "N": -1.63, "Ti": -0.79, "Si": -0.4}, "cells": [{"contact_face": "(011)", "contact_strains_percent": [4.9, 4.0], "area_angstrom2": 30.9, "formula": "Al36N36Si16Ti10", "electron_barrier_eV": 2.37, "hole_barrier_eV": 3.24, "interface_energy_J_per_m2": 1.74, "rough_electron_barriers_at_the_semiconductors_upper_and_lower_faces_from_the_field_in_its_middle_eV": [2.46, 2.27], "k_mesh": [6, 4, 1], "largest_force_eV_per_angstrom": 0.108, "relaxation_settled": true, "thickest_mixed_layer_angstrom": 0.0, "contact_atoms": 26, "contact_atoms_over_3.6_angstrom_from_the_semiconductors": 18, "structure_from_the_learned_potential": {"lattice_angstrom": [[0.0, 4.974, 0.0], [-6.212, 0.0, 0.0], [0.049, -2.328, 37.26]], "species": ["Ti", "Ti", "Si", "Si", "Si", "Si", "Ti", "Ti", "Al", "N", "Al", "N", "N", "N", "Al", "Al", "N", "Al", "Al", "N", "N", "N", "Al", "Al", "Al", "N", "Al", "N", "Al", "N", "Al", "N", "Al", "N", "Al", "N", "Al", "N", "Al", "N", "Al", "N", "Al", "N", "Al", "N", "Al", "N", "Al", "N", "Al", "N", "Al", "N", "Al", "N", "Al", "N", "Al", "N", "Al", "N", "Al", "N", "Al", "Al", "N", "N", "Al", "Al", "N", "N", "N", "N", "Al", "Al", "Al", "Al", "N", "N", "Ti", "Ti", "Si", "Si", "Si", "Si", "Ti", "Ti", "Si", "Si", "Si", "Si", "Ti", "Ti", "Si", "Si", "Si", "Si"], "cartesian_positions_angstrom": [[-5.693, 4.555, -15.829], [-2.577, 0.897, -15.819], [-4.751, 2.005, -14.929], [-1.702, 3.462, -14.899], [-3.694, 4.676, -13.821], [-0.522, 0.788, -13.774], [-5.914, 3.269, -13.145], [-2.806, 2.2, -13.07], [-3.15, 4.898, -11.246], [-3.073, 3.011, -11.218], [-0.034, 0.088, -11.2], [-6.18, 3.143, -11.191], [-1.6, 0.6, -10.342], [-4.671, 0.594, -10.327], [-4.633, 2.48, -10.299], [-1.526, 2.498, -10.286], [-4.651, 3.079, -8.532], [-1.565, 4.979, -8.502], [-4.664, 4.975, -8.504], [-1.548, 3.084, -8.524], [-0.007, 0.597, -7.637], [-3.112, 0.596, -7.629], [-3.104, 2.492, -7.61], [-6.206, 2.495, -7.611], [-0.001, 0.013, -5.818], [0.001, 3.088, -5.839], [-3.106, 0.012, -5.815], [-3.105, 3.088, -5.838], [-1.553, 2.501, -4.931], [-1.553, 0.602, -4.931], [-4.659, 2.501, -4.931], [-4.659, 0.602, -4.931], [-4.659, 0.014, -3.138], [-4.659, 3.089, -3.138], [-1.553, 0.014, -3.138], [-1.553, 3.089, -3.138], [0.0, 2.501, -2.242], [0.0, 0.602, -2.242], [-3.106, 2.501, -2.242], [-3.106, 0.602, -2.242], [-3.106, 0.014, -0.448], [-3.106, 3.089, -0.448], [0.0, 0.014, -0.448], [0.0, 3.089, -0.448], [-4.659, 2.501, 0.448], [-4.659, 0.602, 0.448], [-1.553, 2.501, 0.448], [-1.553, 0.602, 0.448], [-1.553, 0.014, 2.242], [-1.553, 3.089, 2.242], [-4.659, 0.014, 2.242], [-4.659, 3.089, 2.242], [-3.106, 2.501, 3.138], [-3.106, 0.602, 3.138], [0.0, 2.501, 3.138], [0.0, 0.602, 3.138], [0.0, 0.014, 4.931], [0.0, 3.089, 4.931], [-3.106, 0.014, 4.931], [-3.106, 3.089, 4.931], [-1.552, 2.499, 5.814], [-1.554, 0.601, 5.842], [-4.658, 2.499, 5.812], [-4.66, 0.602, 5.842], [-1.554, 4.985, 7.624], [-4.66, 4.984, 7.624], [-4.654, 3.087, 7.617], [-1.549, 3.087, 7.621], [-6.204, 2.49, 8.481], [-3.103, 2.494, 8.483], [-0.003, 0.596, 8.55], [-3.109, 0.6, 8.549], [-6.188, 3.089, 10.29], [-3.099, 3.097, 10.294], [-3.111, 4.991, 10.334], [-0.016, 4.985, 10.339], [-1.541, 2.533, 11.144], [-4.646, 2.482, 11.187], [-1.571, 0.637, 11.252], [-4.678, 0.57, 11.255], [-4.645, 0.036, 13.214], [-1.514, 0.838, 13.283], [-0.584, 3.247, 13.449], [-3.658, 2.608, 13.509], [-3.26, 1.023, 15.177], [-0.112, 4.746, 15.18], [-5.477, 2.291, 15.547], [-2.355, 3.5, 15.556], [-1.374, 1.189, 16.685], [-4.47, 4.571, 16.721], [-3.491, 2.263, 17.635], [-0.386, 3.502, 17.645], [-2.477, 4.736, 18.524], [-5.59, 1.036, 18.53], [-4.602, 3.554, 19.488], [-1.503, 2.219, 19.486], [-0.424, 4.749, 20.516], [-3.529, 1.024, 20.499]]}, "structure_relaxed_in_r2scan": {"lattice_angstrom": [[0.0, 4.974, 0.0], [-6.212, 0.0, 0.0], [0.194, -2.347, 37.346]], "species": ["Ti", "Ti", "Si", "Si", "Si", "Si", "Ti", "Ti", "Al", "N", "Al", "N", "N", "N", "Al", "Al", "N", "Al", "Al", "N", "N", "N", "Al", "Al", "Al", "N", "Al", "N", "Al", "N", "Al", "N", "Al", "N", "Al", "N", "Al", "N", "Al", "N", "Al", "N", "Al", "N", "Al", "N", "Al", "N", "Al", "N", "Al", "N", "Al", "N", "Al", "N", "Al", "N", "Al", "N", "Al", "N", "Al", "N", "Al", "Al", "N", "N", "Al", "Al", "N", "N", "N", "N", "Al", "Al", "Al", "Al", "N", "N", "Ti", "Ti", "Si", "Si", "Si", "Si", "Ti", "Ti", "Si", "Si", "Si", "Si", "Ti", "Ti", "Si", "Si", "Si", "Si"], "cartesian_positions_angstrom": [[-5.801, 4.592, -15.867], [-2.678, 0.942, -15.852], [-4.823, 2.038, -14.925], [-1.775, 3.49, -14.925], [-3.794, 4.718, -13.852], [-0.639, 0.828, -13.789], [-5.965, 3.322, -13.146], [-2.839, 2.234, -13.071], [-3.155, 4.936, -11.274], [-3.068, 3.043, -11.211], [-0.042, 0.113, -11.199], [-6.183, 3.165, -11.183], [-1.601, 0.614, -10.313], [-4.676, 0.619, -10.314], [-4.632, 2.505, -10.327], [-1.526, 2.512, -10.309], [-4.65, 3.083, -8.525], [-1.564, 4.982, -8.517], [-4.665, 4.981, -8.523], [-1.549, 3.085, -8.517], [-0.005, 0.6, -7.628], [-3.113, 0.596, -7.623], [-3.104, 2.494, -7.622], [-6.206, 2.5, -7.623], [-0.001, 0.013, -5.828], [0.001, 3.088, -5.833], [-3.107, 0.012, -5.826], [-3.106, 3.087, -5.832], [-1.553, 2.501, -4.931], [-1.553, 0.602, -4.931], [-4.659, 2.501, -4.931], [-4.659, 0.602, -4.931], [-4.659, 0.014, -3.138], [-4.659, 3.089, -3.138], [-1.553, 0.014, -3.138], [-1.553, 3.089, -3.138], [0.0, 2.501, -2.242], [0.0, 0.602, -2.242], [-3.106, 2.501, -2.242], [-3.106, 0.602, -2.242], [-3.106, 0.014, -0.448], [-3.106, 3.089, -0.448], [0.0, 0.014, -0.448], [0.0, 3.089, -0.448], [-4.659, 2.501, 0.448], [-4.659, 0.602, 0.448], [-1.553, 2.501, 0.448], [-1.553, 0.602, 0.448], [-1.553, 0.014, 2.242], [-1.553, 3.089, 2.242], [-4.659, 0.014, 2.242], [-4.659, 3.089, 2.242], [-3.106, 2.501, 3.138], [-3.106, 0.602, 3.138], [0.0, 2.501, 3.138], [0.0, 0.602, 3.138], [0.0, 0.014, 4.931], [0.0, 3.089, 4.931], [-3.106, 0.014, 4.931], [-3.106, 3.089, 4.931], [-1.552, 2.5, 5.825], [-1.554, 0.601, 5.838], [-4.659, 2.498, 5.822], [-4.66, 0.601, 5.836], [-1.556, 4.983, 7.636], [-4.662, 4.979, 7.63], [-4.659, 3.081, 7.612], [-1.549, 3.083, 7.619], [-6.206, 2.489, 8.507], [-3.107, 2.496, 8.5], [0.0, 0.591, 8.54], [-3.115, 0.599, 8.538], [-6.189, 3.101, 10.29], [-3.11, 3.119, 10.272], [-3.117, 5.011, 10.357], [-0.011, 4.994, 10.359], [-1.556, 2.53, 11.15], [-4.642, 2.522, 11.234], [-1.562, 0.646, 11.215], [-4.683, 0.615, 11.276], [-4.664, -0.004, 13.22], [-1.54, 0.78, 13.265], [-0.518, 3.176, 13.474], [-3.255, 2.838, 13.404], [-3.3, 1.116, 15.091], [-0.133, 4.761, 15.181], [-5.499, 2.31, 15.642], [-2.354, 3.549, 15.67], [-1.407, 1.189, 16.715], [-4.46, 4.639, 16.745], [-3.469, 2.295, 17.697], [-0.346, 3.527, 17.704], [-2.441, 4.758, 18.595], [-5.551, 1.059, 18.598], [-4.541, 3.586, 19.586], [-1.449, 2.228, 19.574], [-0.402, 4.75, 20.563], [-3.515, 1.068, 20.546]]}}, {"contact_face": "(111)", "contact_strains_percent": [6.9, -3.8], "area_angstrom2": 46.3, "formula": "Al54N54Si29Ti16", "electron_barrier_eV": 2.55, "hole_barrier_eV": 3.05, "interface_energy_J_per_m2": 2.04, "k_mesh": [6, 4, 1], "largest_force_eV_per_angstrom": 0.117, "relaxation_settled": true, "thickest_mixed_layer_angstrom": 0.0, "contact_atoms": 45, "contact_atoms_over_3.6_angstrom_from_the_semiconductors": 32, "structure_from_the_learned_potential": {"lattice_angstrom": [[-3.106, 4.974, 0.0], [-6.212, -4.974, 0.0], [1.464, 4.157, 38.965]], "species": ["Si", "Si", "Ti", "Ti", "Si", "Si", "Ti", "Ti", "Si", "N", "Al", "N", "Al", "Al", "N", "Al", "N", "N", "N", "Al", "Al", "N", "Al", "Al", "Al", "N", "N", "N", "N", "N", "Al", "Al", "Al", "Al", "N", "Al", "N", "Al", "N", "Al", "N", "Al", "N", "Al", "N", "Al", "N", "Al", "N", "Al", "N", "Al", "N", "Al", "N", "Al", "N", "Al", "N", "Al", "N", "Al", "N", "Al", "N", "Al", "N", "Al", "N", "Al", "N", "Al", "N", "Al", "N", "Al", "N", "Al", "N", "Al", "N", "Al", "N", "Al", "N", "Al", "N", "Al", "N", "Al", "N", "Al", "N", "Al", "Al", "Al", "N", "N", "N", "Al", "Al", "N", "N", "Al", "N", "Al", "Al", "N", "N", "N", "Al", "Al", "Al", "N", "N", "N", "Al", "Si", "Ti", "Ti", "Si", "Si", "Ti", "Ti", "Si", "Si", "Si", "Si", "Si", "Si", "Si", "Ti", "Ti", "Ti", "Ti", "Si", "Si", "Si", "Si", "Si", "Si", "Si", "Si", "Ti", "Ti", "Ti", "Ti", "Si", "Si", "Si", "Si", "Si", "Si"], "cartesian_positions_angstrom": [[-5.959, -1.489, -14.894], [-4.577, 3.483, -14.821], [-4.858, 0.869, -14.514], [-6.35, -4.109, -14.409], [-2.558, 0.299, -13.608], [-7.169, 0.128, -13.467], [-3.648, -2.123, -13.402], [-2.504, 2.918, -13.356], [-6.227, -2.363, -12.663], [-3.058, 3.111, -11.336], [-9.296, 0.035, -11.276], [-3.161, -1.922, -11.282], [-3.115, -0.039, -11.193], [-6.237, 0.057, -11.145], [-6.199, -1.851, -10.998], [-4.649, 2.52, -10.435], [-4.649, 0.622, -10.356], [-1.55, 0.582, -10.345], [-7.793, 0.603, -10.271], [-1.606, 2.482, -10.273], [-4.615, -2.492, -10.234], [-4.653, 3.069, -8.597], [-1.545, -0.008, -8.517], [-4.656, 0.025, -8.51], [-7.779, -0.006, -8.478], [-7.782, -1.9, -8.51], [-4.647, -1.872, -8.491], [-3.1, 0.593, -7.637], [-6.212, 0.602, -7.631], [-6.222, -4.375, -7.619], [-6.195, 2.503, -7.622], [-3.121, 2.488, -7.623], [-6.215, -2.476, -7.606], [-6.21, 0.015, -5.819], [-6.213, -1.882, -5.832], [-3.104, 0.013, -5.822], [-3.099, -1.886, -5.84], [-6.215, -4.963, -5.815], [-3.112, 3.085, -5.842], [-7.765, -2.472, -4.931], [-1.553, 0.602, -4.931], [-4.659, -2.472, -4.931], [-7.765, 0.602, -4.931], [-4.659, 2.501, -4.931], [-4.659, 0.602, -4.931], [-4.659, 0.014, -3.138], [-4.659, -1.885, -3.138], [-1.553, 0.014, -3.138], [-4.659, 3.089, -3.138], [-7.765, 0.014, -3.138], [-7.765, -1.885, -3.138], [-6.212, -2.472, -2.242], [-6.212, -4.371, -2.242], [-3.106, -2.472, -2.242], [-6.212, 0.602, -2.242], [-3.106, 2.501, -2.242], [-3.106, 0.602, -2.242], [-3.106, 0.014, -0.448], [-3.106, -1.885, -0.448], [-6.212, -4.959, -0.448], [-3.106, 3.089, -0.448], [-6.212, 0.014, -0.448], [-6.212, -1.885, -0.448], [-4.659, -2.472, 0.448], [-7.765, 0.602, 0.448], [-4.659, 2.501, 0.448], [-4.659, 0.602, 0.448], [-7.765, -2.472, 0.448], [-1.553, 0.602, 0.448], [-1.553, 0.014, 2.242], [-4.659, 3.089, 2.242], [-7.765, 0.014, 2.242], [-7.765, -1.885, 2.242], [-4.659, 0.014, 2.242], [-4.659, -1.885, 2.242], [-3.106, -2.472, 3.138], [-6.212, 0.602, 3.138], [-3.106, 2.501, 3.138], [-3.106, 0.602, 3.138], [-6.212, -2.472, 3.138], [-6.212, -4.371, 3.138], [-6.212, -4.959, 4.931], [-3.106, 3.089, 4.931], [-6.212, 0.014, 4.931], [-6.212, -1.885, 4.931], [-3.106, 0.014, 4.931], [-3.106, -1.885, 4.931], [-4.659, 2.498, 5.814], [-4.661, 0.599, 5.843], [-7.764, -2.472, 5.814], [-1.553, 0.603, 5.834], [-4.659, -2.472, 5.821], [-7.763, 0.604, 5.842], [-1.55, 0.009, 7.609], [-4.663, 0.008, 7.625], [-7.76, 0.017, 7.624], [-7.765, -1.88, 7.619], [-4.658, 3.084, 7.623], [-4.657, -1.89, 7.638], [-3.099, 2.489, 8.481], [-6.205, 2.481, 8.494], [-3.103, 0.592, 8.525], [-6.215, -4.364, 8.524], [-6.223, -2.467, 8.504], [-6.21, 0.589, 8.566], [-3.103, 4.993, 10.289], [-3.109, -0.003, 10.292], [-3.101, 3.108, 10.283], [-3.087, -1.896, 10.324], [-6.233, -1.878, 10.334], [-6.206, 0.011, 10.375], [-4.654, -2.482, 11.146], [-4.635, 2.458, 11.142], [-1.564, 0.625, 11.18], [-4.623, 0.586, 11.239], [-7.788, 0.605, 11.242], [-1.578, 2.541, 11.257], [-1.514, 0.294, 12.986], [-8.227, 0.565, 13.236], [-4.081, 0.63, 13.268], [-3.421, 3.202, 13.322], [-5.105, -1.796, 13.504], [-5.854, 2.699, 14.321], [-7.44, -2.325, 14.357], [-6.177, 0.042, 14.717], [-3.571, 2.027, 15.558], [-5.115, -3.023, 15.602], [-8.662, -0.544, 15.814], [-3.885, -0.546, 15.809], [-1.354, 1.48, 16.73], [-6.019, 1.477, 16.792], [-1.627, -1.201, 17.128], [-6.261, -1.178, 17.086], [-8.332, 0.787, 18.038], [-3.66, 0.789, 18.032], [-2.355, 3.104, 18.327], [-3.924, -1.85, 18.368], [-1.348, 0.152, 19.298], [-6.006, 0.15, 19.295], [-6.362, -2.412, 19.535], [-4.798, 2.552, 19.526], [-8.441, -0.428, 20.457], [-3.785, -0.428, 20.471], [-2.484, 1.903, 20.802], [-4.025, -3.065, 20.807], [-6.106, -1.074, 21.745], [-1.441, -1.08, 21.719], [-6.333, -3.738, 22.012], [-4.787, 1.225, 22.047], [-2.204, 3.288, 22.997], [-3.779, -1.699, 23.002], [-7.239, 0.744, 23.241], [-2.567, 0.697, 23.247]]}, "structure_relaxed_in_r2scan": {"lattice_angstrom": [[-3.106, 4.974, 0.0], [-6.212, -4.974, 0.0], [1.427, 3.984, 38.873]], "species": ["Si", "Si", "Ti", "Ti", "Si", "Si", "Ti", "Ti", "Si", "N", "Al", "N", "Al", "Al", "N", "Al", "N", "N", "N", "Al", "Al", "N", "Al", "Al", "Al", "N", "N", "N", "N", "N", "Al", "Al", "Al", "Al", "N", "Al", "N", "Al", "N", "Al", "N", "Al", "N", "Al", "N", "Al", "N", "Al", "N", "Al", "N", "Al", "N", "Al", "N", "Al", "N", "Al", "N", "Al", "N", "Al", "N", "Al", "N", "Al", "N", "Al", "N", "Al", "N", "Al", "N", "Al", "N", "Al", "N", "Al", "N", "Al", "N", "Al", "N", "Al", "N", "Al", "N", "Al", "N", "Al", "N", "Al", "N", "Al", "Al", "Al", "N", "N", "N", "Al", "Al", "N", "N", "Al", "N", "Al", "Al", "N", "N", "N", "Al", "Al", "Al", "N", "N", "N", "Al", "Si", "Ti", "Ti", "Si", "Si", "Ti", "Ti", "Si", "Si", "Si", "Si", "Si", "Si", "Si", "Ti", "Ti", "Ti", "Ti", "Si", "Si", "Si", "Si", "Si", "Si", "Si", "Si", "Ti", "Ti", "Ti", "Ti", "Si", "Si", "Si", "Si", "Si", "Si"], "cartesian_positions_angstrom": [[-5.902, -1.392, -14.923], [-4.529, 3.556, -14.787], [-4.848, 0.954, -14.526], [-6.34, -4.03, -14.35], [-2.566, 0.364, -13.606], [-7.107, 0.166, -13.466], [-3.641, -2.102, -13.345], [-2.491, 2.971, -13.315], [-6.212, -2.186, -12.668], [-3.055, 3.121, -11.303], [-9.308, 0.062, -11.34], [-3.155, -1.919, -11.247], [-3.119, -0.038, -11.209], [-6.244, 0.066, -11.133], [-6.199, -1.837, -10.95], [-4.639, 2.527, -10.439], [-4.645, 0.631, -10.338], [-1.556, 0.584, -10.338], [-7.806, 0.615, -10.269], [-1.608, 2.481, -10.282], [-4.616, -2.492, -10.238], [-4.653, 3.074, -8.572], [-1.545, -0.003, -8.54], [-4.655, 0.028, -8.524], [-7.786, -0.002, -8.502], [-7.783, -1.896, -8.494], [-4.645, -1.869, -8.474], [-3.1, 0.596, -7.629], [-6.214, 0.601, -7.628], [-6.223, -4.373, -7.614], [-6.194, 2.504, -7.627], [-3.121, 2.492, -7.626], [-6.215, -2.473, -7.616], [-6.211, 0.015, -5.832], [-6.213, -1.883, -5.821], [-3.104, 0.013, -5.834], [-3.099, -1.886, -5.826], [-6.215, -4.962, -5.828], [-3.111, 3.086, -5.828], [-7.765, -2.472, -4.931], [-1.553, 0.602, -4.931], [-4.659, -2.472, -4.931], [-7.765, 0.602, -4.931], [-4.659, 2.501, -4.931], [-4.659, 0.602, -4.931], [-4.659, 0.014, -3.138], [-4.659, -1.885, -3.138], [-1.553, 0.014, -3.138], [-4.659, 3.089, -3.138], [-7.765, 0.014, -3.138], [-7.765, -1.885, -3.138], [-6.212, -2.472, -2.242], [-6.212, -4.371, -2.242], [-3.106, -2.472, -2.242], [-6.212, 0.602, -2.242], [-3.106, 2.501, -2.242], [-3.106, 0.602, -2.242], [-3.106, 0.014, -0.448], [-3.106, -1.885, -0.448], [-6.212, -4.959, -0.448], [-3.106, 3.089, -0.448], [-6.212, 0.014, -0.448], [-6.212, -1.885, -0.448], [-4.659, -2.472, 0.448], [-7.765, 0.602, 0.448], [-4.659, 2.501, 0.448], [-4.659, 0.602, 0.448], [-7.765, -2.472, 0.448], [-1.553, 0.602, 0.448], [-1.553, 0.014, 2.242], [-4.659, 3.089, 2.242], [-7.765, 0.014, 2.242], [-7.765, -1.885, 2.242], [-4.659, 0.014, 2.242], [-4.659, -1.885, 2.242], [-3.106, -2.472, 3.138], [-6.212, 0.602, 3.138], [-3.106, 2.501, 3.138], [-3.106, 0.602, 3.138], [-6.212, -2.472, 3.138], [-6.212, -4.371, 3.138], [-6.212, -4.959, 4.931], [-3.106, 3.089, 4.931], [-6.212, 0.014, 4.931], [-6.212, -1.885, 4.931], [-3.106, 0.014, 4.931], [-3.106, -1.885, 4.931], [-4.657, 2.5, 5.83], [-4.66, 0.6, 5.832], [-7.764, -2.471, 5.83], [-1.553, 0.603, 5.826], [-4.659, -2.471, 5.834], [-7.763, 0.603, 5.831], [-1.546, 0.016, 7.622], [-4.659, 0.016, 7.635], [-7.756, 0.023, 7.634], [-7.76, -1.877, 7.619], [-4.648, 3.088, 7.623], [-4.653, -1.885, 7.63], [-3.09, 2.5, 8.522], [-6.2, 2.493, 8.515], [-3.098, 0.602, 8.516], [-6.21, -4.358, 8.514], [-6.216, -2.458, 8.53], [-6.206, 0.601, 8.547], [-3.095, 4.991, 10.304], [-3.101, 0.013, 10.314], [-3.081, 3.108, 10.306], [-3.08, -1.88, 10.313], [-6.211, -1.855, 10.321], [-6.2, 0.028, 10.386], [-4.643, -2.472, 11.163], [-4.632, 2.484, 11.181], [-1.549, 0.626, 11.162], [-4.617, 0.619, 11.215], [-7.786, 0.626, 11.21], [-1.536, 2.56, 11.32], [-1.567, 0.34, 12.999], [-8.27, 0.604, 13.207], [-4.115, 0.621, 13.253], [-3.527, 3.288, 13.459], [-5.182, -1.763, 13.494], [-5.94, 2.725, 14.21], [-7.488, -2.287, 14.296], [-6.208, 0.117, 14.669], [-3.621, 2.0, 15.507], [-5.222, -3.029, 15.55], [-8.606, -0.526, 15.806], [-3.939, -0.554, 15.742], [-1.392, 1.489, 16.652], [-6.046, 1.476, 16.757], [-1.641, -1.188, 17.001], [-6.268, -1.154, 17.013], [-8.363, 0.8, 18.003], [-3.698, 0.792, 17.975], [-2.374, 3.104, 18.27], [-3.958, -1.842, 18.277], [-1.375, 0.116, 19.216], [-6.051, 0.114, 19.238], [-6.367, -2.415, 19.478], [-4.808, 2.546, 19.464], [-8.457, -0.46, 20.402], [-3.799, -0.459, 20.421], [-2.492, 1.872, 20.714], [-4.042, -3.089, 20.716], [-6.126, -1.111, 21.692], [-1.46, -1.122, 21.656], [-6.353, -3.777, 21.941], [-4.818, 1.194, 21.927], [-2.212, 3.245, 22.89], [-3.783, -1.732, 22.906], [-7.203, 0.722, 23.16], [-2.541, 0.663, 23.151]]}}], "notes_on_the_results": {"notes": ["the search could add or remove atoms at the chemical potentials given, as if from a reservoir, and the interface energy includes what that gained; had the two crystals been their only source, with pure elements left over, the same cells would give 2.20 J/m², or less if those elements reacted in turn"]}, "run_times": ["structure search with the learned potential PET-MAD, 2 runs (98 to 153 atoms): 576 to 756 s each on 16 vCPUs (AMD EPYC).", "r²SCAN relaxation in our DFT code, 2 runs (98 to 153 atoms): 95 to 195 s each on 16 vCPUs (AMD EPYC).", "r²SCAN single point in our DFT code (98 atoms): 253 s on 16 vCPUs (Intel Xeon).", "r²SCAN single point in our DFT code (153 atoms): 106 s on 16 vCPUs (AMD EPYC)."]}